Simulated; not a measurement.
{"formula": "HfTi4Ir5", "space_group": "P4/mmm", "property": "relaxed structure and formation energy", "method": {"name": "r²SCAN", "program": "dft", "known_error": "On alloys and other crystals with few anions or none in our tests, it missed measured formation enthalpies by 0.05 eV per atom and volumes by 1.5% on average. Its competing phases and elements may have used any of our builds. Put on one zero, their energies agreed within 0.13 meV per atom in nine of ten, but about one magnetic run in fifty ended in another state."}, "notes": ["A learned potential took the relaxation's first steps, and DFT finished it. No distortion of lower symmetry was looked for, except any that an order of spins or orbitals brings, so the crystal may be unstable against one.", "The values with spin–orbit coupling rest on a further run, with no atom moved. All the others leave it out.", "The hull is built from a list of measured and predicted phases of these elements, in the same method. Most of those were relaxed by a learned potential and then loosely by DFT, which in a few left the potential's cell as it was.", "In our tests the cohesive energies of 22 transition metals missed by 0.4 eV per atom on average, and a compound carries its elements' errors in proportion.", "The states at the Fermi level are averaged over about 0.1 eV.", "A label such as Ti1 counts that element's sites, in the structure's order.", "The formation energy is relative to hcp Hf, ω-Ti (lower in r²SCAN than its usual form) and fcc Ir.", "Our list of phases has no other structure of this formula, so none was compared."], "structure": {"cell": {"a": 2.963, "c": 17.451}, "sites": [["Hf", "1a", 0, 0, 0], ["Ti", "2g", 0, 0, 0.2055], ["Ti", "2g", 0, 0, 0.4014], ["Ir", "1d", 0.5, 0.5, 0.5], ["Ir", "2h", 0.5, 0.5, 0.1137], ["Ir", "2h", 0.5, 0.5, 0.3003]], "relaxed_in": "r²SCAN", "before_relaxation": {"source": "a calculated one from the Alexandria database", "space_group": "P4/mmm", "cell": {"a": 2.956, "c": 17.795}, "sites": [["Hf", "1a", 0, 0, 0], ["Ti", "2g", 0, 0, 0.2055], ["Ti", "2g", 0, 0, 0.4015], ["Ir", "1d", 0.5, 0.5, 0.5], ["Ir", "2h", 0.5, 0.5, 0.1124], ["Ir", "2h", 0.5, 0.5, 0.3019]]}}, "values": {"formation_energy_eV_per_atom": -0.939, "energy_above_hull_meV_per_atom": 43, "cohesive_energy_eV_per_atom": 7.01, "band_gap_eV": 0.0, "states_at_fermi_level_per_eV_per_atom": 0.74, "unenhanced_sommerfeld_coefficient_mJ_per_K2_per_mol_of_atoms": 1.75, "density_g_per_cm3": 14.43, "volume_Å3_per_atom": 15.32, "magnetic_order": "none", "formation_energy_with_spin_orbit_eV_per_atom": -0.933, "band_gap_with_spin_orbit_eV": 0.0, "states_at_fermi_level_with_spin_orbit_per_eV_per_atom": 0.74, "dimensions_of_bonding": 3, "is_polar": false, "nearest_neighbours_Å": {"Ti–Ir": 2.64, "Hf–Ir": 2.89}, "neighbours": {"Hf": "8 Ir at 2.89 Å and 4 Hf at 2.96 Å [cuboctahedron]", "Ti1": "8 Ir (4 at 2.64 and 4 at 2.67 Å) and 5 Ti (4 at 2.96 and 1 at 3.42 Å)", "Ti2": "8 Ir (4 at 2.71 and 4 at 2.74 Å) and 6 Ti (4 at 2.96, 1 at 3.42 and 1 at 3.44 Å)", "Ir1": "8 Ti at 2.71 Å and 4 Ir at 2.96 Å [cuboctahedron]", "Ir2": "4 Ti at 2.64 Å, 4 Hf at 2.89 Å and 4 Ir at 2.96 Å", "Ir3": "8 Ti (4 at 2.67 and 4 at 2.74 Å) and 4 Ir at 2.96 Å"}, "shortest_distances_of_other_pairs_Å": {"Hf–Ti": 3.59}, "lowest_mixture_of_other_formulas": [{"formula": "TiIr", "space_group": "Cmmm", "share_of_atoms": 0.7, "formation_energy_eV_per_atom": -0.957, "structure_is_from": "OQMD"}, {"formula": "Hf2TiIr3", "space_group": "Immm", "share_of_atoms": 0.3, "formation_energy_eV_per_atom": -1.041, "structure_is_by_analogy": true}], "energy_above_that_mixture_meV_per_atom": 43}, "notes_on_the_results": {"notes": ["No lower state came from starting with parallel or opposed spins."]}, "run_times": {"relaxation_and_ground_state": ["The learned potential PET-MAD, first guess at the structure, which DFT may not use (10 atoms): 10 s on 4 vCPUs (AMD EPYC).", "r²SCAN single point, 10 runs: from 10 s (10 atoms, 196 k-points, light settings) to 34 s (20 atoms, 98 k-points, spin-polarised, light settings) on 4 vCPUs (AMD EPYC), summing to 3.2 min.", "r²SCAN single point, 3 runs (20 atoms, spin-polarised, light settings): from 10 s (144 k-points) to 16 s (98 k-points) on 16 vCPUs (AMD EPYC), summing to 39 s.", "r²SCAN relaxation, 2 runs (10 atoms): 9 s (324 k-points, 5 steps) and 12 s (576 k-points, 4 steps) on 16 vCPUs (AMD EPYC).", "r²SCAN single point with band energies (10 atoms, 507 k-points, bands at 169 k-points): 16 s on 16 vCPUs (AMD EPYC).", "r²SCAN single point with density of states (10 atoms, 162 k-points, 1,296-point k-mesh for the density of states): 22 s on 4 vCPUs (AMD EPYC).", "r²SCAN+SOC single point with density of states (10 atoms, 162 k-points, 1,296-point k-mesh for the density of states): 32 s on 16 vCPUs (AMD EPYC).", "Together these used 44 vCPU-minutes."]}}